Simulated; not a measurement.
{"property": "binding energies and charge levels of a defect pair", "host": "bixbyite In₂O₃", "formula": "In2O3", "space_group": "Ia-3", "defect": "Hf on a site of In next to Hf on a site of In", "symbol": "Hf_In–Hf_In", "method": "The defects' values and the gaps are calculated by DFT, and not measured. The main ones are the hybrid HSE06's, with PBE0's and r²SCAN's beside them where those were obtained. The program is the DFT code, a plane-wave PAW code, at 420 eV, with one mean-value k-point in each supercell. In every functional the cell is held at r²SCAN's lattice, and the host's sites and the distances between them are r²SCAN's. At each charge r²SCAN relaxed many starts in the small cell (sites, bonds made or broken, spins and random moves), and the best of those in the main cell. HSE06 then relaxed the best few at the charges that might be stable, with further starts where a carrier might settle on one atom. PBE0, whose gap is wider, relaxed HSE06's lowest states again. Charged cells have Kumagai and Oba's correction (Phys. Rev. B 89, 195205), by our own code, with the static permittivity. Band edges are the perfect crystal's in the same functional, a hybrid's from a coarse mesh plus r²SCAN's change to a fine one, and they aren't shifted to the measured gap. As a check of the size, r²SCAN's lowest structures were relaxed again in the large cell. There is no spin–orbit coupling, dispersion term or vibrational energy. Each run's spin is collinear and fixed. Open shells with no net spin were tried only on dangling bonds in a covalent crystal, or where some moments had turned over by themselves. Holes on separate anions were mostly tried only with parallel spins, so their net spin is undecided.", "known_error": "Against 60 measured levels of pairs, most of them in Si and none a deep one in an oxide, this method's HSE06 missed by 0.09 eV on average and by at most 0.42, so close levels or spins may be in the wrong order, and 14 of the 60 came out metastable or at or beyond a band's edge. Against 18 measured binding energies HSE06 missed by 0.21 eV on average and by at most 0.74, nearly always binding too strongly. Other functionals' values weren't checked against measurements. Levels in wide-gap oxides and nitrides are probably less sure, since they move with the share of exact exchange. The large cell moved about 95% of r²SCAN's levels and bindings by 0.09 eV or less, though it tends to move a layered host's further. Searching 61 defects again, with three times the random moves, found a lower state in HSE06 for 5 of them, by 0.2 to 0.5 eV, and at 7 of 183 stable charges.", "definitions": "The two parts are nearest neighbours of their kinds of site, and an interstitial lies beside its partner or on an atom beside it. A binding energy is the separate parts' energy less the pair's, so it's positive where they attract. At a fixed charge the parts share it in the cheapest way that their counted states allow, which may leave a hole (h⁺) or an electron (e⁻) to the crystal. At a given Fermi level each has its own stable charge, and electrons come and go at that level. A neutral defect is the lowest of its neutral state and its charged ones with their carriers given to the crystal, at the band's edge or self-trapped. Each charge has the lowest sites, shape and spin that were found for it, so a level may join states on unlike sites. Levels are thermodynamic. Stable charges, structures and unlabelled values are HSE06's. A level at or just beyond an edge is of a localised state, and may lie inside the real gap, above all where HSE06's is too narrow. Another functional's values are for the same charges, from its own valence band, and may lie outside its own gap. They're left out where no such state was obtained in it, or its lowest isn't counted. A state isn't counted if a carrier has over 30% of its weight spread on the far half of the atoms, so shallow, hydrogen-like levels are missing, and such a donor or acceptor shows as charged across the gap. Nor is one in which the host breaks down at an extreme charge, by joining its anions with more holes than the parts bring or by further atoms leaving their sites, though most that have a milder charge's shape do count, as do most pairs with v_O at +2. Such states weren't searched in full. A state's energy is its cell's less the perfect cell's, with its electrons exchanged at the valence band's top and no reservoir for its atoms. Its nearest atoms are in Å from its middle. An atom's moment is the spin in its share of the cell, which can be a neighbour's dangling bond's. A small v is a vacancy.", "band_gap_eV": {"HSE06": 2.6, "PBE0": 3.3, "r2SCAN": 1.66}, "binding_energies": {"at_fixed_charge": [{"reaction": "Hf_In(+1) + Hf_In(+1) → Hf_In–Hf_In(+2)", "binding_eV": {"HSE06": -0.3, "PBE0": -0.3, "r2SCAN": -0.29, "r2SCAN_in_the_large_cell": -0.29}}], "by_fermi_level_in_HSE06": [{"fermi_level": "the host's own trapped hole's", "reaction": "Hf_In(+1) + Hf_In(+1) → Hf_In–Hf_In(+2)", "binding_eV": {"HSE06": -0.3}}, {"fermi_level": "mid-gap", "reaction": "Hf_In(+1) + Hf_In(+1) → Hf_In–Hf_In(+2)", "binding_eV": {"HSE06": -0.3}}, {"fermi_level": "the conduction band's bottom", "reaction": "Hf_In(+1) + Hf_In(+1) → Hf_In–Hf_In(+2)", "binding_eV": {"HSE06": -0.3}}], "between_neutral_defects_in_HSE06": {"binding_eV": {"HSE06": -0.3}, "with_their_carriers_in_the_crystal": ["Hf_In–Hf_In(+2)", "Hf_In(+1)"]}, "further_apart_in_r2SCAN": {"charge": 2, "about": "Some pairings beyond nearest neighbours, on the nearest pair's kinds of site, each relaxed once at its spin, with no search. A negative energy means that it's bound more strongly.", "pairings": [{"sites_apart_Å": 5.08, "energy_above_the_nearest_pair_eV": {"r2SCAN": -0.01}}, {"sites_apart_Å": 5.13, "energy_above_the_nearest_pair_eV": {"r2SCAN": -0.02}}, {"sites_apart_Å": 5.13, "energy_above_the_nearest_pair_eV": {"r2SCAN": -0.01}}]}}, "stable_charges_in_HSE06": [2], "charge_transition_levels": [], "parts_alone": {"Hf_In": {"stable_charges_in_HSE06": [1], "charge_transition_levels": []}}, "states": [{"method": "HSE06", "charge": 2, "stable_for_fermi_levels_eV": [0.0, 2.6], "net_spin_μB": 0, "structure": "One Hf lies on a 6-fold site of In, with 6 O at 2.04 to 2.22 Å. One Hf lies on a 6-fold site of In, with 6 O at 2.05 to 2.21 Å. Those two atoms are 3.39 Å apart.", "energy_eV": {"HSE06": -20255.9}, "of_which_Kumagai_Oba_correction_eV": 0.876, "nearest_atoms": ["Hf -0.18 -1.10 1.28", "Hf 0.18 1.10 -1.28", "O 1.33 -1.99 2.31", "O -0.89 2.59 -2.18", "O 1.26 2.58 -0.35", "O 1.67 0.40 -2.53", "O -0.89 0.20 2.73", "O 1.30 -0.14 0.16", "O -0.88 -2.34 -0.24", "O -1.29 0.37 0.04", "O -1.36 -2.49 2.42", "O -1.00 -0.10 -2.66"], "next_state_found": {"method": "HSE06", "higher_by_eV": {"HSE06": 0.13}, "net_spin_μB": 0, "structure": "One Hf lies on a 6-fold site of In, with 6 O at 2.06 to 2.17 Å. One Hf lies on a 6-fold site of In, with 6 O at 2.08 to 2.13 Å. Those two atoms are 3.87 Å apart."}}], "search": {"charges_tried": [0, 1, 2], "r2SCAN_relaxations_in_the_small_cell": 148, "r2SCAN_relaxations_in_the_main_cell": 6, "HSE06_relaxations": 3}, "host_crystal": {"lattice": "relaxed in r²SCAN", "primitive_cell_Å": ["5.0785 5.0785 5.0785", "5.0785 -5.0785 -5.0785", "-5.0785 5.0785 -5.0785"], "atoms_Å": ["In 0.0000 0.0000 0.0000", "In 0.0000 5.0785 0.0000", "In 0.0000 0.0000 -5.0785", "In 5.0785 0.0000 0.0000", "In -2.1945 5.0785 -2.5393", "In 7.2731 0.0000 -2.5393", "In 2.1945 0.0000 -2.5393", "In 2.8840 5.0785 -2.5393", "In 2.5393 2.8840 0.0000", "In 2.5393 2.1945 -5.0785", "In 7.6178 2.1945 0.0000", "In -2.5393 2.8840 -5.0785", "In 0.0000 2.5393 -7.2731", "In 5.0785 2.5393 2.1945", "In 5.0785 2.5393 -2.8840", "In 0.0000 2.5393 -2.1945", "O 0.9685 1.4232 -3.7361", "O 4.1100 3.6553 -1.3424", "O -0.9685 3.6553 -3.7361", "O 6.0471 1.4232 -1.3424", "O 0.9685 8.7339 -1.3424", "O 4.1100 -3.6553 -3.7361", "O -0.9685 6.5017 -1.3424", "O 6.0471 -1.4232 -3.7361", "O 1.3424 6.0471 -3.6553", "O 3.7361 -0.9685 -1.4232", "O 1.3424 4.1100 -1.4232", "O 3.7361 0.9685 -3.6553", "O 3.7361 6.0471 3.6553", "O 1.3424 -0.9685 -8.7339", "O 3.7361 4.1100 1.4232", "O 1.3424 0.9685 -6.5017", "O 1.4232 6.4210 0.9685", "O 3.6553 -1.3424 -6.0471", "O 3.6553 6.4210 -0.9685", "O 1.4232 -1.3424 -4.1100", "O 3.6553 3.7361 -4.1100", "O 1.4232 1.3424 -0.9685", "O 1.4232 3.7361 -6.0471", "O 3.6553 1.3424 0.9685"], "static_permittivity_in_r2SCAN_xx_yy_zz": [10.5, 10.5, 10.5], "supercells": {"small": {"atoms": 80, "nearest_image_Å": 10.2}, "main": {"atoms": 160, "nearest_image_Å": 14.4, "matrix": [[-1, 1, 0], [-1, -1, -2], [-1, -2, -1]], "k_point": [-0.02, 0.52, -0.25]}, "large": {"atoms": 320, "nearest_image_Å": 17.6}}}, "notes_on_the_results": {"notes_with_values_in_HSE06_unless_they_name_another_method": ["In HSE06 the host traps a hole by itself, 0.11 eV from the band's edge, so a further one that a defect holds no more than 0.05 eV deeper isn't counted."]}, "run_times": ["search of many r²SCAN relaxations, four at a time, in the small cell, 5 runs (80 atoms): 310 to 1,205 s each on 16 vCPUs (AMD EPYC).", "r²SCAN relaxation, in the main cell, 11 runs: 64 to 158 s each on 8 vCPUs (AMD EPYC).", "HSE06 band edges, in the primitive cell (40 atoms): 15 s on 32 vCPUs (AMD EPYC).", "r²SCAN band edges, in the primitive cell, 2 runs (40 atoms): 7 to 12 s each on 32 vCPUs (AMD EPYC).", "HSE06 relaxation, in the main cell, 4 runs: 6 to 7 s each on one H100.", "r²SCAN relaxation, in the large cell: 54 s on 32 vCPUs (AMD EPYC).", "r²SCAN relaxation, in the large cell: 7 s on one H100.", "PBE0 relaxation, in the main cell, 2 runs: 7 s each on one H100.", "PBE0 band edges, in the primitive cell (40 atoms): 12 s on 32 vCPUs (AMD EPYC)."]}